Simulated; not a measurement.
{"formula": "Hf2CS", "space_group": "R3m", "property": "optical response and colour of a metal", "method": {"name": "r²SCAN", "program": "dft", "known_error": "In our tests on 21 metals, its reflectance near 633 nm missed the measured one by 4 percentage points in the median, but by 19 to 28 in copper, TiN and AuAl₂, and in an earlier test by 38 in VN."}, "notes": ["The spectrum is that of independent particles, without local fields or spin–orbit coupling. The free electrons' damping isn't calculated, but taken as 0.1 eV. The transitions between bands are smeared by 0.1 eV, and their lifetimes, which would smooth peaks and dips, are left out.", "A reflectance is a flat surface's at normal incidence, and the colour is that of its mirror reflection in daylight. They and ε are means over polarisations. The film is free-standing and has that mean ε, and the sunlight is AM1.5G. The sphere is far smaller than the wavelength, and a value for a range is a mean over photon energy.", "The lowest plasmon is taken as the first energy at which ε₁ rises through zero with an ε₂ under 2, or under 5 if that zero is sharp. The strongest peak of energy loss can lie far higher. Over 8 eV ε₁ often grazes zero, so the plasmon can be many eV wide, and another zero could have counted. Its energy hasn't been tested against measurement."], "caution": "The crystal's structure or ground state is in some doubt; see the notes after the results.", "values": {"unscreened_plasma_energy_of_free_electrons_eV": 1.65, "least_unscreened_plasma_energy_over_polarisations_eV": 1.31, "polarisation_of_plasmon_and_onset": "across c", "lowest_plasmon_eV": 21.54, "interband_onset_eV": null, "reflectance_percent": {"450 nm": 35, "550 nm": 41, "633 nm": 46, "650 nm": 47}, "permittivity_at_633_nm": {"ε1": 2.3, "ε2": 14}, "interband_ε2": {"0.5 eV": 15, "0.75 eV": 28, "1 eV": 42, "1.25 eV": 31, "1.5 eV": 23, "2 eV": 14, "3 eV": 9.9, "5 eV": 9.7}, "colour_CIELAB": {"L*": 71, "a*": 2, "b*": 8, "C*": 8}, "sunlight_absorbed_by_an_opaque_piece_percent": 51, "daylight_through_a_10_nm_film_percent": 36, "width_of_hyperbolic_range_eV": 0.0, "absorption_of_a_small_sphere_in_water_um2_per_um3": {"400 to 700 nm": 17, "700 to 1350 nm": 5.1}, "mean_interband_ε2_from_800_to_2500_nm": 30}, "structure": {"cell": {"a": 3.36, "c": 18.224}, "sites": [["Hf", "3a", 0, 0, 0], ["Hf", "3a", 0, 0, 0.1993], ["C", "3a", 0, 0, 0.5949], ["S", "3a", 0, 0, 0.766]], "relaxed_in": "r²SCAN", "starting_structure": "a calculated one from the Alexandria database"}, "ground_state": {"method": "r²SCAN", "program": "dft", "energy_above_hull_meV_per_atom": 18, "magnetic_order": "none"}, "notes_on_the_results": {"notes": ["The free electrons' plasma energy is 1.65 eV (1.8 across c and 1.3 along c). The plasmon is given for light polarised across c, where the crystal conducts best. That polarisation's ε₁ first rises through zero at 0.24 eV, but with an ε₂ of 21 that is too damped to count as a plasmon. The lowest zero that is sharp, or has little loss, is the plasmon at 21.54 eV.", "Up to 8 eV, the mean ε₂ of the transitions between bands has local peaks of 44 at 1.0 eV and 12 at 4.7 eV. For light polarised across c, the ε₂ of the transitions between bands is already over 1 at 0.3 eV, the lowest energy that is looked at, so no onset is given. A clear window, in which it stays under 1 just above the plasmon, is looked for only where the plasmon lies under 5 eV.", "At 633 nm, depending on the polarisation, it reflects 48% across c and 44% along c, a contrast of 4 points.", "Between 0.5 and 5 eV, a small sphere of it in water absorbs with its most prominent peak at 3.12 eV, where its cross-section for each volume is 21 μm² per μm³ and ε is 3.5 + 7.0i for the polarisation that absorbs most. By 5 eV that cross-section has risen further, to 38. The sphere's plasmon needs ε₁ near −3.5 and a small ε₂.", "From 1.41 eV to 1.93 eV, ε₁ is negative for one polarisation and positive for another, and that is the widest of several such stretches. But to count as hyperbolic it has to be larger in size than ε₂ in both, and no such range is 0.05 eV wide. Within that stretch it comes nearest at 1.60 eV, where ε is −2.1 + 21i across c and 7.4 + 19i along c.", "The remaining notes are on the crystal's structure and ground state.", "The crystal lies 18 meV per atom above another structure of this formula, one from the Materials Project in space group P6_3/mmc."]}, "run_times": {"this_property": ["r²SCAN single point with independent-particle optics (4 atoms, 1,323 k-points, 61 bands, k·p interpolation between the k-points): 43 s on 4 vCPUs (Intel Xeon)."]}}